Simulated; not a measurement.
{"formula": "CaAl4", "space_group": "I4/mmm", "property": "Seebeck coefficient against doping and temperature", "of": {"carriers": "holes"}, "method": {"name": "Boltzmann equation at a constant relaxation time, on r²SCAN's bands with spin–orbit coupling", "program": "The DFT code and BoltzTraP2 26.3.1", "known_error": "In our tests on six undoped semimetals at 300 K, it had the wrong sign in four, and missed the measured coefficients by 9 to 177 μV/K. In later tests with the DFT code on ScAs and WSi₂, whose bands overlap by over 1 eV, it had the right signs, and missed their small coefficients by up to 7 μV/K. Our only test on a doped crystal whose bands overlap by over 0.1 eV in r²SCAN was Cu₃SbSe₄, which is really a semiconductor, and there it missed measured coefficients by up to 340 μV/K."}, "notes": ["Each mass is that of one parabolic band with as many holes and the same conductivity or Seebeck coefficient. Those are of the holes alone, and count the undoped crystal's own among them.", "The values without an axis are for grains of all orientations side by side.", "While one sign of carrier conducts, the coefficient depends on how the relaxation time changes with energy, and not on its length. The second set of values has scattering in proportion to the density of states, which in doped crystals missed measurements by more, nearly always falling short, and sometimes had the wrong sign. Among undoped semimetals it had the measured sign in CoSi, NbP, NbAs, TaAs and ScAs, but on r²SCAN's bands not in Fe₂VAl.", "Doping only moves the Fermi level in the static crystal's bands, which is crude at 10²¹ per cm³. Phonon drag and polarons are left out, and whether the crystal can be so doped or so heated isn't calculated."], "caution": "Some of these results are doubtful; see the notes after them.", "structure": {"cell": {"a": 4.335, "c": 11.195}, "sites": [["Ca", "2a", 0, 0, 0], ["Al", "4d", 0, 0.5, 0.25], ["Al", "4e", 0, 0, 0.3862]], "relaxed_in": "r²SCAN", "starting_structure": "a calculated one from the Materials Project"}, "values": {"seebeck_coefficient_microvolt_per_K": null}, "ground_state": {"method": "r²SCAN", "program": "dft", "energy_above_hull_meV_per_atom": 0, "magnetic_order": "none"}, "notes_on_the_results": {"notes": ["The interpolation misses further points by about 18 meV, which is more than our check allows. So the figures are only a guide, and aren't counted as this crystal's values.", "The undoped crystal's own electrons and holes change the coefficient by 10 μV/K or more up to 10²¹ per cm³ at 300 K, up to 10²¹ at 600 K and up to 10²¹ at 900 K, and the second set's often at heavier doping and lower temperature too. Those values, of which some even have their sign reversed, hang on the overlap, and on giving electrons and holes the same relaxation time. r²SCAN can close a real gap.", "The bands have an overlap of 0.71 eV, against an overlap of 0.72 eV without spin–orbit coupling. A narrow gap or an overlap can change much with the method, and these results with it.", "Within 0.3 eV of their top, the valence bands have maxima at a point near k = (0.16, 0.16, 0.9) (8 valleys), at a point near k = (0.09, 0.08, 0.95) (6 valleys), at a point near k = (0.22, 0.12, 0.99) (8 valleys, 0.02 eV lower), at a point near k = (0.19, 0.14, 0.93) (8 valleys, 0.04 eV lower) and further off at other points. Here k is in the reciprocal axes of the conventional cell. Valleys with a barrier of under 15 meV between them count as one.", "BoltzTraP2 interpolated the bands from 807 k-points that symmetry leaves distinct, and misses further points in and around the overlap by about 18 meV.", "If the real crystal has a gap, even HSE06 may leave it too narrow or closed, since the structure was relaxed without one, which can move the bonds that set it.", "The undoped values hang on the overlap, and the coefficient above all on the assumption that electrons and holes have the same relaxation time. At 300, 600 and 900 K the two sets disagree even in its sign, so the bands alone don't settle it.", "No doping that was calculated gives the coefficient the carriers' own sign, so they have no power factor."]}, "run_times": {"this_property": ["r²SCAN+SOC single point with band energies, 4 runs (5 atoms, 512 k-points): from 7 s (bands at 48 k-points) to 26 s (bands at 272 k-points) on 16 vCPUs (AMD EPYC), summing to 61 s.", "BoltzTraP2, band interpolation and Boltzmann transport (5 atoms, 7 bands, 807 irreducible k-points): 27 s on 4 vCPUs (AMD EPYC).", "BoltzTraP2, band interpolation and search for valleys (5 atoms, 7 bands, 807 irreducible k-points): 23 s on 4 vCPUs (AMD EPYC).", "Together these used 20 vCPU-minutes."]}}